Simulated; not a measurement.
{"formula": "Ba3InRuIrO9", "space_group": "P6_3mc", "property": "piezoelectric response", "method": {"name": "r²SCAN, from the Berry phases and stresses of strained cells, the Born charges and the vibrations at Γ, at 0 K, with those charges from Berry phases, and with the electronic permittivity in HSE06, in its magnetic order and averaged over that order's domains", "program": "dft", "known_error": "In our tests of r²SCAN on three crystals like wurtzite, d₃₃ was 2 to 20% from the measured one, and a soft crystal's coefficients, or those whose electrons' and atoms' parts largely cancel, can be much further off; none of those tests was on a magnet."}, "notes": ["Perturbation theory here doesn't take r²SCAN with spin, so the electronic permittivity, on which k² and g rest in part, is HSE06's. In our tests HSE06's electronic permittivity was 5% below the measured one in MnO, and 7 to 25% below PBEsol+U's in four oxides.", "The coefficients are the independent ones of one structural domain, in Voigt's notation, with x along a and y in the plane of a and b. e is for a held strain, and d for a free crystal. Both change sign in the inverted crystal.", "The values leave out spin–orbit coupling.", "The remaining notes are on the crystal's structure and ground state.", "The magnetic orders were compared without spin–orbit coupling, which is strong on Ru, and can change which is lowest.", "r²SCAN can choose the wrong magnetic order, or give one to a crystal that really has none."], "caution": "Some of these results are doubtful; see the notes after them.", "structure": {"cell": {"a": 5.83, "c": 14.35}, "sites": [["Ba", "2a", 0, 0, 0], ["Ba", "2b", "1/3", "2/3", 0.1581], ["Ba", "2b", "1/3", "2/3", 0.8347], ["In", "2a", 0, 0, 0.2486], ["Ru", "2b", "1/3", "2/3", 0.4106], ["Ir", "2b", "1/3", "2/3", 0.5851], ["O", "6c", 0.1737, 0.8263, 0.3353], ["O", "6c", 0.1735, 0.8265, 0.6658], ["O", "6c", 0.4892, 0.5108, 0.4965]], "relaxed_in": "r²SCAN", "starting_structure": "a calculated one from the Materials Project"}, "values": {"largest_longitudinal_e_C_per_m2": 0.19, "largest_longitudinal_d_pC_per_N": null, "largest_shear_d_pC_per_N": null, "size_of_hydrostatic_d_pC_per_N": 0.1, "largest_longitudinal_g_mV_m_per_N": null, "largest_thickness_coupling_k2_percent": 0.1, "largest_shear_thickness_coupling_k2_percent": null, "largest_clamped_film_e31f_C_per_m2": 0.52, "largest_harvesting_figure_GPa": 1.4, "e_C_per_m2": {"e15": -0.26, "e31": -0.05, "e33": 0.14}, "d_pC_per_N": null, "elastic_constants_GPa": {"C11": 217, "C12": 82.5, "C13": 81.7, "C33": 236, "C44": 15.7}}, "ground_state": {"method": "r²SCAN", "program": "dft", "energy_above_hull_meV_per_atom": 10, "magnetic_order": "antiferromagnetic"}, "notes_on_the_results": {"notes": ["Those differ slightly, which adds to the error of any difference between the runs, and can by itself fail a check.", "Strain coefficients, for a free crystal, as calculated but too unsure to count: d₁₅ = −16.3, d₃₁ = −0.4 and d₃₃ = 0.9 pC/N.", "The longitudinal e is largest in size along any direction 59° from c, at −0.19 C/m². Of that, −0.05 comes from the electrons with the atoms held, and −0.14 from the atoms' shifts, which follow the vibration at 639 cm⁻¹ (98% O, by kinetic energy).", "A plate's most nearly longitudinal thickness vibration has a coupling k² of up to 0.1%, with the plate's normal along any direction 55° from c. Along it, the static permittivity with the cell held is 21.9, and the stiffness against stretching is 173 GPa. A shear thickness vibration's k² is too unsure to count as a result, since a small error in the forces would change it by more than a quarter.", "In a film that its substrate holds in the plane, the transverse coefficient e₃₁,f, which is the charge on its faces for a stretch in the plane, is up to 0.52 C/m² in size, with the film's normal along any direction 73° from c. With that normal, e₃₁,f is +0.52 C/m² for a stretch along (x, y, z) = (−0.29, 0.00, 0.96) if the normal lies between x and z, against +0.11 for one across that. Of the +0.52, +0.13 comes from the electrons with the atoms held, and +0.39 from the atoms' shifts. The harvesting figure e₃₁,f²/ε is up to 1.4 GPa, with the normal along any direction 73° from c, where the film's relative permittivity is 21.0.", "The strain coefficients d are too unsure to count one by one, since together they would change by more than a quarter with C₁₁, C₂₂, … C₆₆ each 1 GPa stiffer and the vibrations stiffer by their likely error. Most of that change comes from the vibrations, the lowest of which is at 48 cm⁻¹. So stiffened, the largest longitudinal d would be 4.2 pC/N, a plate's largest voltage coefficient g would be 21.7 mV m/N and the largest shear coefficient would be 10.8 pC/N. The hydrostatic coefficient, which is the polarisation that an equal pressure on all sides gives, is less sensitive, and is 0.1 pC/N in size. For a field along the polar axis, in whichever sense gives the larger result, the least of the three principal strain coefficients is −0.4 pC/N. That is no further from zero than its error of 0.8 pC/N, so its sign isn't settled.", "Those oversensitive figures came out as follows: the shear k² 2.2%, the largest longitudinal d 6.3 pC/N, a plate's largest g 31.9 mV m/N and the largest shear coefficient 16.3 pC/N.", "A comparison in PBEsol, with a U of 3.5 eV on Ru, on the crystal relaxed again, gave no result. In PBEsol+U the crystal has no gap, so it screens a steady field completely. That relaxation, and any run in PBEsol with phonons or Berry phases, count in this record's times, but not in its values.", "The remaining notes are on the crystal's structure and ground state.", "The ground state's band edges weren't searched for again with spin–orbit coupling, so its gap with that may be too wide.", "Without a U, the gap in r²SCAN of a compound with moments on an open d shell can be several times too narrow."]}, "run_times": {"this_property": ["r²SCAN finite-difference Γ-point phonons with their ground state (60 atoms, 48 k-points, spin-polarised): 80 min on 16 vCPUs (AMD EPYC).", "r²SCAN single point with Berry-phase polarisation, 62 runs (60 atoms, spin-polarised): from 72 s to 9.4 min (both of those: 84 k-points) on 16 vCPUs, summing to 4.2 h.", "HSE06 single point (60 atoms, 12 k-points, spin-polarised): 2.5 min on 16 vCPUs (AMD EPYC).", "HSE06 DFPT permittivity and Born charges with their ground state (60 atoms, 12 k-points, further k-points of its own for the field's response, spin-polarised): 39 min on 32 vCPUs (Intel Xeon).", "PBEsol+U single point, 6 runs (60 atoms, 12 k-points, spin-polarised): 16 to 21 s each on 16 vCPUs (AMD EPYC), summing to 1.9 min.", "PBEsol+U search for the lowest filling of the orbitals (60 atoms, 4 k-points, spin-polarised, light settings): 2.6 min on 16 vCPUs (AMD EPYC).", "PBEsol+U relaxation, 2 runs (60 atoms, 48 k-points, spin-polarised, 16 steps): 6.7 to 6.8 min each on 16 vCPUs (AMD EPYC).", "PBEsol+U single point (60 atoms, 120 k-points, spin-polarised): 11 min on 16 vCPUs (AMD EPYC).", "PBEsol+U single point with band energies (60 atoms, 120 k-points, bands at 90 k-points, spin-polarised): 5.2 min on 16 vCPUs (AMD EPYC).", "Together these used 119 vCPU-hours."]}}